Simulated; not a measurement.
{"formula": "Hf2WB6", "space_group": "P6/mmm", "property": "relaxed structure and formation energy", "method": {"name": "r²SCAN", "program": "dft", "known_error": "On alloys and other crystals with few anions or none in our tests, it missed measured formation enthalpies by 0.05 eV per atom and volumes by 1.5% on average. Its competing phases and elements may have used any of our builds. Put on one zero, their energies agreed within 0.13 meV per atom in nine of ten, but about one magnetic run in fifty ended in another state."}, "notes": ["A learned potential took the relaxation's first steps, and DFT finished it. No distortion of lower symmetry was looked for, except any that an order of spins or orbitals brings, so the crystal may be unstable against one.", "The values with spin–orbit coupling rest on a further run, with no atom moved and the spins started along c. All the others leave it out.", "The hull is built from a list of measured and predicted phases of these elements, in the same method. Most of those were relaxed by a learned potential and then loosely by DFT, which in a few left the potential's cell as it was.", "In our tests the cohesive energies of 22 transition metals missed by 0.4 eV per atom on average, and a compound carries its elements' errors in proportion.", "The states at the Fermi level are averaged over about 0.1 eV.", "The formation energy is relative to hcp Hf, bcc W and α-rhombohedral B.", "Our list of phases has no other structure of this formula, so none was compared.", "The magnetic orders were compared without spin–orbit coupling, which is strong on W, and can change which is lowest."], "caution": "Some of these results are doubtful; see the notes after them.", "structure": {"cell": {"a": 5.345, "c": 3.443}, "sites": [["Hf", "2c", "1/3", "2/3", 0], ["W", "1a", 0, 0, 0], ["B", "6k", 0.3298, 0, 0.5]], "relaxed_in": "r²SCAN", "before_relaxation": {"source": "a calculated one from the Alexandria database", "space_group": "P6/mmm", "cell": {"a": 5.383, "c": 3.425}, "sites": [["Hf", "2c", "1/3", "2/3", 0], ["W", "1a", 0, 0, 0], ["B", "6k", 0.3302, 0, 0.5]]}}, "values": {"formation_energy_eV_per_atom": -0.73, "energy_above_hull_meV_per_atom": 106, "cohesive_energy_eV_per_atom": 7.16, "band_gap_eV": 0.0, "states_at_fermi_level_per_eV_per_atom": 0.26, "unenhanced_sommerfeld_coefficient_mJ_per_K2_per_mol_of_atoms": 0.6, "density_g_per_cm3": 11.81, "volume_Å3_per_atom": 9.47, "magnetic_order": "ferromagnetic", "kind_of_order_is_decided_in_this_method": false, "net_moment_μB_per_formula_unit": 0.47, "formation_energy_with_spin_orbit_eV_per_atom": -0.723, "band_gap_with_spin_orbit_eV": 0.0, "states_at_fermi_level_with_spin_orbit_per_eV_per_atom": 0.26, "dimensions_of_bonding": 3, "is_polar": false, "nearest_neighbours_Å": {"B–B": 1.76, "W–B": 2.46, "Hf–B": 2.48}, "neighbours": {"Hf": "12 B at 2.48 Å, 5 Hf (3 at 3.09 and 2 at 3.44 Å) and 3 W at 3.09 Å", "W": "12 B at 2.46 Å, 6 Hf at 3.09 Å and 2 W at 3.44 Å", "B": "3 B (2 at 1.76 and 1 at 1.82 Å), 2 W at 2.46 Å and 4 Hf at 2.48 Å"}, "lowest_mixture_of_other_formulas": [{"formula": "HfB2", "space_group": "P6/mmm", "share_of_atoms": 0.667, "formation_energy_eV_per_atom": -1.07, "structure_is_from": "the Materials Project"}, {"formula": "WB2", "space_group": "P6_3/mmc", "share_of_atoms": 0.333, "formation_energy_eV_per_atom": -0.367, "structure_is_from": "our own calculations"}], "energy_above_that_mixture_meV_per_atom": 106}, "notes_on_the_results": {"notes": ["The magnetic order is undecided, since the lowest states are too close to rank with confidence. DFT often gives a metal weak moments that the real one lacks, so this one's may not be real."]}, "run_times": {"relaxation_and_ground_state": ["The learned potential PET-MAD, first guess at the structure, which DFT may not use (9 atoms): 15 s on 4 vCPUs (AMD EPYC).", "r²SCAN single point, 8 runs: from 7 s (9 atoms, 175 k-points, spin-polarised) to 24 s (18 atoms, 245 k-points, spin-polarised, light settings) on 4 vCPUs, summing to 1.9 min.", "r²SCAN single point, 3 runs (spin-polarised): from 13 s (18 atoms, 240 k-points, light settings) to 18 s (18 atoms, 700 k-points) on 16 vCPUs (AMD EPYC), summing to 49 s.", "r²SCAN relaxation, 4 runs (spin-polarised): from 10 s (9 atoms, 539 k-points, 5 steps) to 49 s (18 atoms, 700 k-points, 6 steps) on 16 vCPUs (AMD EPYC), summing to 84 s.", "r²SCAN single point (18 atoms, 240 k-points, spin-polarised, light settings): 29 s on 16 vCPUs (AMD EPYC).", "r²SCAN single point with band energies (9 atoms, 1,400 k-points, bands at 204 k-points, spin-polarised): 11 s on 16 vCPUs (AMD EPYC).", "r²SCAN single point with density of states (9 atoms, 324 k-points, 2,592-point k-mesh for the density of states, spin-polarised): 7 s on 16 vCPUs (AMD EPYC).", "r²SCAN+SOC single point with density of states (9 atoms, 324 k-points, 2,592-point k-mesh for the density of states): 18 s on 16 vCPUs (AMD EPYC).", "Together these used 61 vCPU-minutes."]}}